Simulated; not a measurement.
{"formula": "ZnIn2Te4", "space_group": "I-4", "property": "relaxed structure and ground state", "method": {"name": "vdW-DF3-opt2", "program": "VASP 6.6.1", "in_general": "The crystal is relaxed with density functional theory in VASP, a plane-wave PAW code, using vdW-DF3-opt2, a nonlocal van der Waals functional, with spin. DFT starts from a learned potential's guess (PET-MAD or PET-OMat) where that lies near the starting structure, and from the starting structure too where the guess goes far. A few collinear magnetic orders are tried wherever a moment survives, and the relaxation keeps the starting symmetry unless such an order lowers it. All this is at 0 K, for perfectly ordered crystals, without zero-point energy, spin–orbit coupling or a Hubbard U. VASP gives the energies, forces and stresses, and our own optimiser moves the atoms and the cell, with the stress corrected for the finite cutoff.", "caveats": ["Spin–orbit coupling, which is left out, may narrow this gap. In our tests on 257 tellurides, pooled over methods from PBE and r²SCAN to hybrids and G₀W₀, it took 0.2 eV off the gap in the median, and up to 0.6."]}, "values": {"volume_Å3_per_atom": 33.55, "density_g_per_cm3": 5.69, "formation_energy_eV_per_atom": -0.327, "band_gap_eV": 0.76, "least_direct_gap_eV": 0.76, "magnetic_order": "none"}, "structure": {"cell": {"a": 6.168, "c": 12.348}, "sites": [["Zn", "2a", 0, 0, 0], ["In", "2b", 0, 0, 0.5], ["In", "2c", 0, 0.5, 0.25], ["Te", "8g", 0.2085, 0.2691, 0.8658]], "relaxed_in": "vdW-DF3-opt2", "starting_structure": "a calculated one from the Materials Project", "before_relaxation": {"space_group": "I-4", "cell": {"a": 6.209, "c": 12.495}, "sites": [["Zn", "2a", 0, 0, 0], ["In", "2b", 0, 0, 0.5], ["In", "2c", 0, 0.5, 0.25], ["Te", "8g", 0.2169, 0.2617, 0.8691]]}}, "notes_on_the_results": {"notes": ["Relaxed ZnIn₂Te₄: space group I-4, 7 atoms in the primitive cell, 33.55 Å³ per atom, 5.69 g/cm³", "Neighbours: Zn has 4 Te at 2.67 Å [ZnTe₄ tetrahedron, angles 103 to 113°]. In1 has 4 Te at 2.83 Å [InTe₄ tetrahedron]. In2 has 4 Te at 2.83 Å [InTe₄ tetrahedron, angles 105 to 119°]. Te has 1 Zn at 2.67 Å and 2 In at 2.83 Å.", "Formation energy: −0.327 eV per atom, from hcp Zn (space group P6_3/mmc), tetragonal In (space group I4/mmm) and trigonal Te (space group P3_121).", "Magnetism: no moments survive from a start with parallel spins.", "Band gap (vdW-DF3-opt2): 0.76 eV, direct, at Γ. Spin–orbit coupling, which is left out, may narrow this gap. In our tests on 257 tellurides, pooled over methods from PBE and r²SCAN to hybrids and G₀W₀, it took 0.2 eV off the gap in the median, and up to 0.6."]}, "run_times": {"this_calculation": ["VASP, vdW-DF3-opt2 single point, 3 runs (7 atoms): from 32 s (16 k-points, spin-polarised, light settings) to 64 s (5×5×5 k-mesh) on 16 vCPUs, summing to 2.4 min.", "The learned potential PET-OMat, finite-difference Hessian to precondition DFT's relaxation (7 atoms): 12 s on 4 vCPUs (AMD EPYC).", "VASP, vdW-DF3-opt2 relaxation (7 atoms, 36 k-points, 4 steps): 2.4 min on 16 vCPUs (Intel Xeon).", "VASP, vdW-DF3-opt2 single point with band energies (7 atoms, 5×5×5 k-mesh, bands at 123 k-points): 2.2 min on 16 vCPUs (Intel Xeon).", "Together these used 1.9 vCPU-hours."]}}